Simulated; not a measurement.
{"formula": "CdAsCl", "space_group": "P2_1/m", "property": "refractive index and optical absorption", "method": {"name": "r²SCAN+rVV10 by independent particles, moved to HSE06's gap, without excitons, local fields, phonons or spin–orbit coupling", "program": "dft", "known_error": "In our tests on 54 crystals with direct gaps over 1.2 eV, it missed the refractive index measured below the gap by 3% on average, while Abbe numbers were about a quarter too high, and absorption near the edge was often only half the measured."}, "notes": ["Local fields would lower the index and the absorption most for light polarised perpendicular to its layers. In our tests on four layered semiconductors, that index less the one within the layers was 0.2 to 0.6 too high, so a large birefringence may be half the real one, and a small one many times too small or of the wrong sign.", "Coordinates of k are in the reciprocal axes of the conventional cell."], "caution": "Some of these results are doubtful; see the notes after them.", "structure": {"cell": {"a": 4.562, "b": 3.813, "c": 8.524, "beta": 95.67}, "sites": [["Cd", "2e", -0.0489, 0.25, 0.2627], ["As", "2e", 0.4538, 0.25, 0.0884], ["Cl", "2e", 0.7596, 0.25, 0.5961]], "relaxed_in": "r²SCAN+rVV10", "starting_structure": "a calculated one from the Alexandria database"}, "values": {"refractive_index_at_long_wavelengths": 2.67, "electronic_permittivity": 7.12, "refractive_index_at_589_nm": 2.84, "refractive_index_at_589_nm_by_polarisation": {"nearly perpendicular to the bc plane": 2.77, "along b": 2.85, "at 5° from c": 2.93}, "birefringence_at_long_wavelengths": 0.184, "birefringence_at_589_nm": 0.166, "abbe_number": null, "onset_of_direct_absorption_at_1_per_μm_eV": 1.15, "onset_above_band_gap_eV": 0.42, "onset_of_direct_absorption_at_10_per_μm_eV": 3.07, "direct_absorption_at_589_nm_per_μm": 4.5, "efficiency_of_an_ideal_solar_cell_0.5_μm_thick_by_direct_absorption_percent": 16.5}, "ground_state": {"method": "r²SCAN+rVV10", "program": "dft", "energy_above_hull_meV_per_atom": 77, "magnetic_order": "none"}, "notes_on_the_results": {"notes": ["Every transition is moved up by 0.41 eV, which makes the least direct gap 1.09 eV, as in HSE06. The band gap in HSE06 is 0.73 eV, and without phonons nothing is absorbed between the two.", "The transition across r²SCAN+rVV10's least direct gap, at the zone-boundary point k = (0, 0, 0.5), is weak: its Kane energy 2|p|²/m is 0.31 eV, as a mean over polarisations. The first transition at that point whose mean Kane energy is 1 eV or more lies 1.09 eV higher.", "Some polarisation reaches 1 per μm at 1.09 eV, and at 1.65 eV all of them do, a spread of 0.56 eV. The first polarisation lies at 27° from a and the last nearly perpendicular to the ab plane, 56° apart.", "Up to 8 eV, the mean ε₂, smoothed by 0.1 eV, has peaks of 7.5 at 4.0 eV and 11 at 5.2 eV.", "Light of 589 nm lies above the direct gap, so the index there is the real part of a complex one, which we haven't tested and which can change fast with the wavelength. The mean index rises by 0.1235 from 656 to 486 nm, for an Abbe number of 15.0, which doesn't count, since the crystal absorbs at or near those wavelengths.", "Sunlight (AM1.5G) offers 59.1 mA/cm² above the band gap of 0.73 eV, of which a film 500 nm thick on a mirror, with no reflection at its front, absorbs 40.7 by direct transitions. With only the radiative loss of a perfect absorber with that gap, a film's efficiency would be 16.5%. With so indirect a gap a real film also absorbs with a phonon's help, as silicon does, and could be far more efficient.", "The onsets share the error of HSE06's gap. In our tests on 27 semiconductors to which it gave under 1 eV, HSE06 missed the measured gap by 0.2 eV on average.", "The remaining notes are on the crystal's structure and ground state.", "The crystal's relaxation moved far from the starting structure.", "In r²SCAN+rVV10, a gap as narrow as this crystal's is often half the real one, or less."]}, "run_times": {"this_property": ["HSE06 single point with band energies (6 atoms, 108 k-points, bands at 3 k-points): 14 s on 16 vCPUs (Intel Xeon).", "r²SCAN+rVV10 single point with independent-particle optics (6 atoms, 216 k-points, 70 bands, k·p interpolation between the k-points): 49 s on 4 vCPUs (Intel Xeon).", "r²SCAN+rVV10 single point with independent-particle optics (6 atoms, 216 k-points, 1 k-point for the optics, 10 empty bands): 26 s on 4 vCPUs (Intel Xeon).", "Together these used 8.7 vCPU-minutes."]}}